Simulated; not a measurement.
{"formula": "SrEuHf2O6", "space_group": "Cmmm", "property": "altermagnetism and spin splitting", "method": {"name": "r²SCAN", "program": "dft", "known_error": "Its classing of a given order agreed with a second analysis for all 137 antiferromagnets in our tests, so it is as sure as the calculated order and structure."}, "notes": ["These values belong to the calculated collinear order, which may well not be the real one, and another order would have others.", "In the calculated order, spins are opposed in all of the Eu–Eu pairs at 4.15 Å and in none at 5.74 Å. The real crystal's pattern can be another.", "The values leave out spin–orbit coupling.", "The remaining notes are on the crystal's structure and ground state.", "r²SCAN can make the volume of a compound of divalent Eu 5% too small.", "r²SCAN puts europium's filled 4f states too high, so the real gap may be much wider than r²SCAN's.", "The ground state's two gaps alone don't show whether spin–orbit coupling has inverted the bands.", "With spin–orbit coupling a gap in r²SCAN is usually too narrow, unless the bands are inverted, so it needn't be nearer the real one than the gap without.", "r²SCAN can choose the wrong magnetic order, or give one to a crystal that really has none."], "caution": "The crystal's structure or ground state is in some doubt; see the notes after the results.", "structure": {"cell": {"a": 8.11, "b": 8.123, "c": 4.153}, "sites": [["Sr", "2a", 0, 0, 0], ["Eu", "2b", 0.5, 0, 0], ["Hf", "4f", 0.25, 0.25, 0.5], ["O", "4e", 0.25, 0.25, 0], ["O", "4h", 0.3034, 0, 0.5], ["O", "4j", 0, 0.1968, 0.5]], "relaxed_in": "r²SCAN", "starting_structure": "a calculated one, made by putting other elements into a structure from the Materials Project or the Crystallography Open Database and relaxing it with the learned potential PET-OMat"}, "values": {"is_altermagnet": false, "largest_spin_moment_within_a_sphere_μB": 6.79}, "ground_state": {"method": "r²SCAN", "program": "dft", "energy_above_hull_meV_per_atom": 22, "magnetic_order": "antiferromagnetic", "kind_of_order_is_decided_in_this_method": false}, "notes_on_the_results": {"notes": ["It isn't an altermagnet, since a translation takes one spin's atoms to the other's, which makes the two spins' bands the same at every k-point. None of the orders that were searched is one.", "The remaining notes are on the crystal's structure and ground state.", "The magnetic order is undecided, since the lowest states are too close to rank with confidence.", "The gap depends on the order: in r²SCAN and on the same k-points, another state, with a net moment of 7.0 μB per formula unit, has a gap that is 0.12 eV narrower."]}}